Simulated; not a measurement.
{"material": "amorphous Zr₀.₆Al₀.₄O₁.₈ on Ge", "family": "amorphous insulators on silicon, germanium and other cubic channels", "design": {"channel": "Ge", "host": "Zr", "guest": "Al", "share": 0.4, "nitrogen": 0}, "what": "one cell of amorphous Zr₀.₆Al₀.₄O₁.₈", "formula": "Al16Zr24O72", "method": "Quenched from the melt with the learned potential PET-MAD, which also gave the vibrations, and relaxed with its cell in r²SCAN (our DFT code). The gap with vibrations is from one snapshot, so its difference from the gap at rest is noisy. A gap is at Γ. It passes over one filled level for every 20 anions, and up to as many empty ones that are spread over fewer than ten atoms. The optical permittivity is from r²SCAN in VASP.", "check_against_measurements": {"summary": "This method failed its check, against internal photoemission from one group on 12 channels and photoemission from seven groups on silicon. Between channels, a change in the insulator's conduction edge over the channel's valence edge was 0.68 eV off (root mean square), where 0.5 was allowed and predicting no change gives 0.70. A change of insulator was 0.69 eV off for electrons, against 0.64, and 0.87 for holes, against 0.92. Without silica, both were about twice as far off as predicting no change. Against internal photoemission, the conduction edges of insulators other than silica lay 0.5 eV too low on silicon, on average, and 0.5 eV too high on germanium. Barriers for holes were 0.7 eV too high on average, and Al₂O₃'s and HfO₂'s on silicon 0.9 to 2.3 eV too high. Nine of the alloy channels weren't compared, SiGe among them. The channel's gap, which the barrier for electrons subtracts, is unchecked, as are the density, the permittivity and the bonds.", "properties": {}}, "caveats": ["By our own rule, a cell is partly crystallised if its cations' strongest Bragg peak is over half a perfect crystal's. Glassy ones have 0.15 to 0.4 of it, and some lie between.", "The hybrid's gaps of these glasses can miss those of real films by about 2 eV either way. Silica's is 9.9 eV against a measured 8.9 (Afanas'ev and Stesmans, 2000)."], "quench_ps": 14.1, "partly_crystallised": false, "density_g_cm3": 4.586, "optical_permittivity_zz": 3.944, "gap_ev": {"r2scan": 4.356, "hse06": 5.462, "dielectric_dependent_pbe0": 6.267, "dielectric_dependent_pbe0_with_vibrations": 6.061}, "cations": {"Al": {"anions_around": 4.75, "median_bond_angstrom": 1.816}, "Zr": {"anions_around": 6.5, "median_bond_angstrom": 2.132}}, "largest_force_left_ev_angstrom": 0.024, "structure_from_learned_potential": {"lattice_angstrom": [[11.12, 0.0, 0.0], [0.0, 11.12, 0.0], [0.0, 0.0, 11.12]], "sites_fractional": [["O", 0.5736, 0.0662, 0.0808], ["O", 0.9048, 0.7723, 0.8419], ["O", 0.8041, 0.0668, 0.163], ["O", 0.3797, 0.2178, 0.1666], ["Zr", 0.9104, 0.9587, 0.8651], ["Zr", 0.0317, 0.0111, 0.1329], ["Al", 0.6354, 0.9112, 0.8042], ["Zr", 0.8412, 0.4285, 0.0589], ["O", 0.5649, 0.5677, 0.561], ["O", 0.2706, 0.8928, 0.5176], ["O", 0.1342, 0.4874, 0.7768], ["Zr", 0.648, 0.7294, 0.4894], ["O", 0.7561, 0.9485, 0.701], ["O", 0.8108, 0.6171, 0.0164], ["O", 0.9633, 0.946, 0.2975], ["Zr", 0.7879, 0.0043, 0.329], ["Al", 0.4415, 0.1472, 0.0429], ["O", 0.8222, 0.4762, 0.2314], ["O", 0.9837, 0.8387, 0.5242], ["Al", 0.8963, 0.5899, 0.5235], ["O", 0.3561, 0.7187, 0.6589], ["Al", 0.8721, 0.9363, 0.5874], ["O", 0.1726, 0.3844, 0.297], ["Zr", 0.4603, 0.6895, 0.8109], ["O", 0.0496, 0.6376, 0.9418], ["O", 0.6337, 0.2718, 0.1925], ["Zr", 0.9815, 0.3246, 0.27], ["O", 0.7125, 0.8536, 0.2338], ["O", 0.5063, 0.2797, 0.9795], ["O", 0.662, 0.4547, 0.041], ["O", 0.325, 0.7273, 0.9427], ["O", 0.4796, 0.5618, 0.9584], ["O", 0.6142, 0.6281, 0.3404], ["Al", 0.7022, 0.1645, 0.0991], ["O", 0.4419, 0.0407, 0.5819], ["O", 0.2961, 0.5201, 0.4786], ["O", 0.8172, 0.3589, 0.731], ["O", 0.7515, 0.2518, 0.9737], ["O", 0.0053, 0.0943, 0.9731], ["Zr", 0.2711, 0.9018, 0.9465], ["Zr", 0.1405, 0.9047, 0.6666], ["Zr", 0.7051, 0.5079, 0.6767], ["O", 0.0246, 0.4557, 0.1325], ["Zr", 0.3424, 0.8465, 0.3285], ["O", 0.0919, 0.1721, 0.2193], ["O", 0.8112, 0.2621, 0.3633], ["O", 0.4788, 0.8242, 0.4523], ["O", 0.2725, 0.225, 0.4698], ["Zr", 0.763, 0.6506, 0.2228], ["O", 0.3696, 0.2281, 0.7506], ["Zr", 0.1386, 0.4855, 0.9965], ["Al", 0.6516, 0.2556, 0.3492], ["Zr", 0.9976, 0.774, 0.3542], ["O", 0.8499, 0.1414, 0.8156], ["O", 0.5722, 0.0679, 0.7765], ["O", 0.5283, 0.8385, 0.9081], ["O", 0.9335, 0.5542, 0.6953], ["Zr", 0.2537, 0.2142, 0.285], ["Al", 0.6459, 0.595, 0.9719], ["O", 0.8309, 0.6852, 0.3955], ["Zr", 0.1975, 0.5647, 0.322], ["Zr", 0.6139, 0.8832, 0.0795], ["O", 0.3689, 0.0622, 0.9333], ["Al", 0.3014, 0.0615, 0.5001], ["O", 0.4662, 0.4789, 0.198], ["O", 0.9485, 0.8818, 0.0368], ["O", 0.6445, 0.6247, 0.8146], ["Zr", 0.4068, 0.3705, 0.8444], ["O", 0.8511, 0.0739, 0.5051], ["O", 0.9727, 0.3687, 0.9128], ["O", 0.9048, 0.2651, 0.1177], ["Zr", 0.6316, 0.0393, 0.5689], ["Al", 0.4062, 0.0763, 0.7678], ["O", 0.3686, 0.6506, 0.3054], ["O", 0.0233, 0.2544, 0.4391], ["Al", 0.0075, 0.6655, 0.7868], ["O", 0.6886, 0.2061, 0.6074], ["O", 0.5899, 0.3843, 0.7693], ["O", 0.5463, 0.3527, 0.4091], ["Zr", 0.482, 0.5128, 0.3984], ["Al", 0.542, 0.3737, 0.1092], ["Zr", 0.8647, 0.2656, 0.5466], ["Al", 0.9338, 0.7261, 0.0124], ["Al", 0.4088, 0.8632, 0.6034], ["Al", 0.9144, 0.2176, 0.945], ["O", 0.6116, 0.6928, 0.0961], ["O", 0.1725, 0.0795, 0.5988], ["O", 0.9812, 0.9791, 0.6967], ["O", 0.7718, 0.6688, 0.6057], ["Al", 0.9872, 0.41, 0.7537], ["O", 0.7301, 0.9277, 0.9385], ["O", 0.1928, 0.9444, 0.1035], ["Zr", 0.685, 0.23, 0.7944], ["O", 0.3283, 0.934, 0.7471], ["O", 0.1217, 0.906, 0.8538], ["O", 0.5562, 0.8354, 0.6747], ["O", 0.032, 0.2963, 0.6529], ["Al", 0.1319, 0.2248, 0.552], ["O", 0.1218, 0.716, 0.688], ["O", 0.7295, 0.8963, 0.4815], ["O", 0.0426, 0.5909, 0.4369], ["O", 0.233, 0.5806, 0.1306], ["Zr", 0.4053, 0.6443, 0.1123], ["O", 0.3088, 0.0334, 0.3399], ["O", 0.6315, 0.0989, 0.3882], ["Zr", 0.2395, 0.5779, 0.648], ["O", 0.4283, 0.8355, 0.1602], ["O", 0.1745, 0.7617, 0.3187], ["O", 0.3751, 0.5223, 0.7502], ["O", 0.9365, 0.7094, 0.1855], ["O", 0.8194, 0.4484, 0.5201], ["O", 0.2753, 0.3805, 0.9658]]}, "structure_after_r2scan": {"lattice_angstrom": [[11.09, -0.095, 0.205], [-0.095, 11.226, -0.051], [0.205, -0.051, 10.979]], "sites_fractional": [["O", 0.5684, 0.0641, 0.0826], ["O", 0.9017, 0.7722, 0.8431], ["O", 0.8017, 0.0669, 0.1599], ["O", 0.3951, 0.2348, 0.1617], ["Zr", 0.9021, 0.9603, 0.8652], ["Zr", 0.0347, 0.0126, 0.1243], ["Al", 0.6305, 0.9124, 0.8046], ["Zr", 0.8309, 0.423, 0.0701], ["O", 0.5644, 0.5717, 0.5682], ["O", 0.2748, 0.8943, 0.5167], ["O", 0.1328, 0.4872, 0.7767], ["Zr", 0.6491, 0.731, 0.4969], ["O", 0.7575, 0.9479, 0.7025], ["O", 0.8091, 0.6104, 0.019], ["O", 0.9635, 0.9469, 0.292], ["Zr", 0.7873, 0.0005, 0.3251], ["Al", 0.4428, 0.145, 0.0374], ["O", 0.8037, 0.4819, 0.2362], ["O", 0.9858, 0.8432, 0.5204], ["Al", 0.8961, 0.5908, 0.5195], ["O", 0.3573, 0.7194, 0.6624], ["Al", 0.8754, 0.9405, 0.5857], ["O", 0.1789, 0.3814, 0.2957], ["Zr", 0.4639, 0.6827, 0.8079], ["O", 0.048, 0.6396, 0.9393], ["O", 0.6361, 0.2715, 0.1957], ["Zr", 0.9923, 0.3163, 0.2673], ["O", 0.707, 0.8548, 0.2323], ["O", 0.5129, 0.2729, 0.9679], ["O", 0.6525, 0.4482, 0.0424], ["O", 0.3231, 0.7182, 0.9408], ["O", 0.4775, 0.5561, 0.9577], ["O", 0.6113, 0.6335, 0.3443], ["Al", 0.6977, 0.1598, 0.1021], ["O", 0.4469, 0.0427, 0.5804], ["O", 0.2946, 0.5196, 0.4795], ["O", 0.8168, 0.3602, 0.7371], ["O", 0.7524, 0.2527, 0.9814], ["O", 0.0051, 0.0952, 0.9652], ["Zr", 0.2768, 0.8938, 0.9401], ["Zr", 0.1401, 0.9038, 0.6661], ["Zr", 0.7073, 0.5077, 0.677], ["O", 0.0205, 0.4572, 0.1407], ["Zr", 0.3436, 0.8443, 0.3323], ["O", 0.1028, 0.1701, 0.2142], ["O", 0.8193, 0.2679, 0.3649], ["O", 0.4806, 0.8227, 0.4518], ["O", 0.2779, 0.2267, 0.4694], ["Zr", 0.7591, 0.6538, 0.2214], ["O", 0.3704, 0.2277, 0.7488], ["Zr", 0.1325, 0.4877, 0.9949], ["Al", 0.659, 0.2608, 0.3533], ["Zr", 0.9981, 0.7764, 0.3483], ["O", 0.8434, 0.1418, 0.8188], ["O", 0.5722, 0.0677, 0.7769], ["O", 0.5173, 0.8408, 0.9071], ["O", 0.9325, 0.5532, 0.6966], ["Zr", 0.2616, 0.2151, 0.2847], ["Al", 0.6443, 0.5871, 0.9738], ["O", 0.8312, 0.6872, 0.3944], ["Zr", 0.1976, 0.5626, 0.3221], ["Zr", 0.6046, 0.8797, 0.0817], ["O", 0.3655, 0.0619, 0.9323], ["Al", 0.3087, 0.0644, 0.4991], ["O", 0.4606, 0.4759, 0.2036], ["O", 0.9429, 0.8847, 0.0348], ["O", 0.6474, 0.625, 0.8174], ["Zr", 0.4057, 0.3708, 0.8422], ["O", 0.8503, 0.0762, 0.5065], ["O", 0.9713, 0.3711, 0.9155], ["O", 0.9113, 0.2628, 0.1172], ["Zr", 0.6389, 0.0438, 0.5723], ["Al", 0.4066, 0.0782, 0.7646], ["O", 0.3685, 0.6527, 0.3058], ["O", 0.0301, 0.2475, 0.4399], ["Al", 0.0039, 0.6676, 0.7846], ["O", 0.6911, 0.2096, 0.613], ["O", 0.5885, 0.3869, 0.7668], ["O", 0.5539, 0.3588, 0.4143], ["Zr", 0.4825, 0.5135, 0.4006], ["Al", 0.5301, 0.3612, 0.1167], ["Zr", 0.8681, 0.2665, 0.5493], ["Al", 0.9307, 0.7281, 0.0097], ["Al", 0.4108, 0.8632, 0.6039], ["Al", 0.9152, 0.2185, 0.9455], ["O", 0.6078, 0.6912, 0.0943], ["O", 0.1767, 0.0797, 0.5999], ["O", 0.9823, 0.9811, 0.6974], ["O", 0.775, 0.6692, 0.6071], ["Al", 0.9842, 0.4119, 0.7556], ["O", 0.7225, 0.9251, 0.9382], ["O", 0.193, 0.9418, 0.0978], ["Zr", 0.6809, 0.236, 0.8046], ["O", 0.3306, 0.9355, 0.7441], ["O", 0.1255, 0.8985, 0.8525], ["O", 0.5584, 0.8344, 0.6724], ["O", 0.0315, 0.2964, 0.6551], ["Al", 0.1345, 0.2224, 0.5547], ["O", 0.1196, 0.7156, 0.6808], ["O", 0.7313, 0.898, 0.4813], ["O", 0.0401, 0.5921, 0.4311], ["O", 0.23, 0.579, 0.1315], ["Zr", 0.4028, 0.6413, 0.1109], ["O", 0.317, 0.0366, 0.3361], ["O", 0.6391, 0.1042, 0.3899], ["Zr", 0.24, 0.5786, 0.6503], ["O", 0.4254, 0.8338, 0.1558], ["O", 0.1759, 0.7614, 0.3186], ["O", 0.3744, 0.5205, 0.749], ["O", 0.935, 0.713, 0.1805], ["O", 0.8211, 0.4484, 0.522], ["O", 0.2697, 0.3817, 0.9661]]}, "run_times": ["r²SCAN and HSE06 on the channel's crystal in our DFT code (8 atoms): 44 s on 16 vCPUs (Intel Xeon).", "melt, quench and vibrations of the glass with PET-MAD, 6 runs (112 atoms): 2,454 to 3,212 s each on 4 vCPUs (AMD EPYC).", "r²SCAN relaxation of the glass in our DFT code, 6 runs (112 atoms): 98 to 473 s each on 16 vCPUs (AMD EPYC, Intel Xeon).", "levels of the glass in our DFT code, once with HSE06 and twice with dielectric-dependent PBE0, 6 runs (112 atoms): 279 to 484 s each on 16 vCPUs (AMD EPYC, Intel Xeon).", "melt and quench of the insulator on the channel with PET-MAD, 10 runs (230 atoms): 677 to 2,663 s each on 16 vCPUs (AMD EPYC, Intel Xeon).", "r²SCAN relaxation of the stack in our DFT code, 10 runs (230 atoms): 258 to 443 s each on 16 vCPUs (AMD EPYC, Intel Xeon)."]}